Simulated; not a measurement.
{"formula": "Ni2ZnGa", "space_group": "P4/mmm", "property": "electric field gradients and quadrupole couplings", "method": {"name": "r²SCAN", "program": "our DFT code", "known_error": "In our tests on 74 crystals, 83 quadrupole couplings of various elements lay typically 10% from the measured ones, and within 25% four times in five, though small ones can be far off."}, "notes": ["The gradients are for atoms at rest. Vzz is the tensor's principal value of largest size. A coupling is the size of eQVzz/h, for the isotope's tabulated quadrupole moment Q (Stone, IAEA, INDC(NDS)-0833, 2021).", "The gradient at Ni is less sure than the known error says. In our repeats of gradients over 0.3 × 10²¹ V/m² that passed our other checks, our DFT code's and VASP's sizes differed by over a quarter at 17 of 48 sites of Ni and 12 of 44 of Ir, against 4% of all others."], "caution": "Some of these results are doubtful; see the notes after them.", "values": {"sites": {"Ni": {"Vzz_1e21_V_per_m2": -0.4, "asymmetry": 0.0, "isotope": "61Ni", "quadrupole_coupling_size_MHz": 1.59, "highest_NQR_line_MHz": 0.793}, "Zn": {"Vzz_1e21_V_per_m2": 0.62, "asymmetry": 0.0, "isotope": "67Zn", "quadrupole_coupling_size_MHz": 1.83, "highest_NQR_line_MHz": 0.549}, "Ga": {"Vzz_1e21_V_per_m2": -0.76, "asymmetry": 0.0, "Vzz_axis": "along c", "isotope": "69Ga", "quadrupole_coupling_size_MHz": 3.14, "highest_NQR_line_MHz": 1.57}}}, "structure": {"cell": {"a": 2.882, "c": 5.657}, "sites": [["Ni", "2g", 0, 0, 0.2557], ["Zn", "1c", 0.5, 0.5, 0], ["Ga", "1d", 0.5, 0.5, 0.5]], "relaxed_in": "r²SCAN", "starting_structure": "a calculated one from the Open Quantum Materials Database"}, "ground_state": {"method": "r²SCAN", "program": "our DFT code", "energy_above_hull_meV_per_atom": 15, "magnetic_order": "none"}, "notes_on_the_results": {"notes": ["By Löwdin's projections, Ga's p orbital along the axis of Vzz holds 1.03 electrons, and the two across it 0.85 each on average. These counts move charge from anions to cations, so they compare only between sites with like neighbours, and to about 0.03 electron. In our tests an imbalance of under 0.2 electron followed the gradient poorly.", "At Ni and Zn, a coarser mesh of k-points may change the gradient by up to a quarter, or by 0.04 × 10²¹ V/m² where it is small.", "The remaining notes are on the crystal's structure and ground state.", "Another structure of this formula, one from the Materials Project in space group Fm-3m, lies 13 meV per atom below the crystal."]}, "run_times": {"this_property": ["Our DFT code, r²SCAN single point with electric field gradients (4 atoms, 20,412 k-points): 25 s on 16 vCPUs (Intel Xeon).", "Our DFT code, r²SCAN single point with electric field gradients (4 atoms, 7,840 k-points): 53 s on 4 vCPUs (Intel Xeon).", "Our DFT code, r²SCAN single point (4 atoms, 4,536 k-points): 38 s on 4 vCPUs (Intel Xeon).", "Together these used 13 vCPU-minutes."]}}